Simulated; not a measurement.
{"formula": "C6H20BGaO", "space_group": "P-1", "property": "relaxed structure and formation energy", "method": {"name": "r²SCAN+rVV10", "program": "dft", "known_error": "On molecular and organic crystals with hydrogen in our tests, none with a Hubbard U, it put 14 formation energies 0.1 eV per atom below their measured enthalpies, and made volumes 5% too small, on average. Its competing phases and elements may have used any of our builds. Put on one zero, their energies agreed within 0.13 meV per atom in nine of ten, but about one magnetic run in fifty ended in another state."}, "notes": ["The hull is built from a list of measured and predicted phases of these elements, in the same method. Most of those were relaxed by a learned potential and then loosely by DFT, which in a few left the potential's cell as it was.", "The formation energy leaves out zero-point energy, which matters with so much hydrogen.", "The cohesive energy is relative to free atoms, and not to free molecules.", "An organic compound can lie far above the hull and still keep, since its bonds change only over high barriers.", "The groups are judged by their atoms' distances, and leave out bonds to metals.", "A label such as H1 counts that element's sites, in the structure's order.", "Our list of phases has no other structure of this formula, so none was compared.", "In a crystal of molecules, the gap in r²SCAN+rVV10 was typically 35 to 45% narrower than by G₀W₀ in our tests."], "structure": {"cell": {"a": 7.304, "b": 7.628, "c": 10.194, "alpha": 81.4, "beta": 74.3, "gamma": 63.16}, "sites": [["Ga", "2i", 0.2061, 0.3516, 0.2473], ["H", "2i", 0.0806, 0.5414, 0.724], ["H", "2i", 0.0337, 0.8811, 0.381], ["H", "2i", 0.0749, 0.7109, 0.0611], ["H", "2i", 0.0818, 0.1578, 0.2619], ["H", "2i", 0.115, 0.8922, 0.1234], ["H", "2i", 0.1414, 0.6841, 0.8406], ["H", "2i", 0.1591, 0.6401, 0.4466], ["H", "2i", 0.2133, 0.7122, 0.6326], ["H", "2i", 0.1905, 0.3328, 0.5049], ["H", "2i", 0.2415, 0.0025, 0.7137], ["H", "2i", 0.2615, -0.0163, 0.8837], ["H", "2i", 0.2787, 0.1851, 0.7783], ["H", "2i", 0.2403, 0.391, -0.0118], ["H", "2i", 0.364, 0.1054, 0.4281], ["H", "2i", 0.3787, 0.8428, 0.2216], ["H", "2i", 0.4041, 0.7952, 0.3924], ["H", "2i", 0.4441, 0.2969, 0.4058], ["H", "2i", 0.4115, 0.1531, 0.0353], ["H", "2i", 0.5012, 0.5974, 0.2834], ["H", "2i", 0.478, 0.3514, 0.0278], ["B", "2i", 0.0901, 0.6995, 0.7351], ["C", "2i", 0.0347, 0.7962, 0.1499], ["C", "2i", 0.1634, 0.7357, 0.3566], ["C", "2i", 0.2008, 0.0877, 0.8027], ["C", "2i", 0.3103, 0.2643, 0.4139], ["C", "2i", 0.3741, 0.7431, 0.3099], ["C", "2i", 0.3478, 0.309, 0.0551], ["O", "2i", 0.1224, 0.655, 0.2537]], "relaxed_in": "r²SCAN+rVV10", "before_relaxation": {"source": "a measured one from the Crystallography Open Database", "space_group": "P-1", "cell": {"a": 7.463, "b": 7.9, "c": 10.539, "alpha": 87.93, "beta": 77.52, "gamma": 64.08}, "sites": [["Ga", "2i", 0.2225, 0.361, 0.2442], ["H", "2i", 0.0258, 0.5674, 0.751], ["H", "2i", 0.0643, 0.8844, 0.3707], ["H", "2i", 0.0721, 0.693, 0.0824], ["H", "2i", 0.1089, 0.1854, 0.2256], ["H", "2i", 0.1124, 0.8565, 0.137], ["H", "2i", 0.1208, 0.681, 0.842], ["H", "2i", 0.1553, 0.692, 0.4415], ["H", "2i", 0.1639, 0.6991, 0.6694], ["H", "2i", 0.1927, 0.3646, 0.481], ["H", "2i", 0.2082, 0.0227, 0.7243], ["H", "2i", 0.2271, 0.0326, 0.872], ["H", "2i", 0.2485, 0.188, 0.7763], ["H", "2i", 0.2978, 0.3787, 0.0067], ["H", "2i", 0.3442, 0.1558, 0.4183], ["H", "2i", 0.3816, 0.8151, 0.2419], ["H", "2i", 0.3999, 0.7989, 0.3908], ["H", "2i", 0.4237, 0.3149, 0.4097], ["H", "2i", 0.4402, 0.171, 0.042], ["H", "2i", 0.4763, 0.6122, 0.2993], ["H", "2i", 0.4971, 0.3408, 0.0592], ["B", "2i", 0.0594, 0.6977, 0.7569], ["C", "2i", 0.0431, 0.7741, 0.1608], ["C", "2i", 0.1679, 0.7509, 0.3576], ["C", "2i", 0.1787, 0.1074, 0.7997], ["C", "2i", 0.3061, 0.2903, 0.4087], ["C", "2i", 0.3738, 0.7437, 0.3192], ["C", "2i", 0.3845, 0.306, 0.0658], ["O", "2i", 0.1271, 0.6557, 0.2617]]}}, "values": {"formation_energy_eV_per_atom": -0.204, "energy_above_hull_meV_per_atom": 168, "cohesive_energy_eV_per_atom": 3.83, "band_gap_eV": 6.09, "gap_is_direct": false, "least_direct_gap_eV": 6.11, "density_g_per_cm3": 1.29, "volume_Å3_per_atom": 8.41, "magnetic_order": "none", "covalent_groups_of_non_metals_per_formula_unit": {"BH4": 1, "C4H10O": 1, "CH3": 2}, "dimensions_of_bonding": 0, "is_polar": false, "nearest_neighbours_Å": {"H–C": 1.09, "H–B": 1.2, "C–O": 1.45, "Ga–H": 1.83}, "neighbours": {"Ga": "2 H at 1.83 and 2.03 Å, 2 C at 1.95 Å and 1 O at 2.12 Å", "H1 and H4": "1 B at 1.23 to 1.26 Å and 1 Ga at 1.83 to 2.03 Å", "H2, H3, H5, H7, H9, H10, H11, H12, H13, H14, H15, H16, H17, H18, H19 and H20": "1 C at 1.09 Å", "H6 and H8": "1 B at 1.20 to 1.21 Å", "B": "4 H at 1.20 to 1.26 Å", "C1 and C2": "2 H at 1.09 Å (108° apart), 1 O at 1.45 Å and 1 C at 1.51 Å (O–C–C 111°)", "C3 and C5": "3 H at 1.09 Å and 1 C at 1.51 Å", "C4 and C6": "3 H at 1.09 Å and 1 Ga at 1.95 Å", "O": "2 C at 1.45 Å (114° apart) and 1 Ga at 2.12 Å"}, "shortest_distances_of_other_pairs_Å": {"Ga–B": 2.32}, "lowest_mixture_of_other_formulas": [{"formula": "CH4", "space_group": "I-43m", "share_of_atoms": 0.862, "formation_energy_eV_per_atom": -0.258, "structure_is_from": "the Materials Project"}, {"formula": "B2O3", "space_group": "Cmc2_1", "share_of_atoms": 0.054, "formation_energy_eV_per_atom": -2.582, "structure_is_from": "the Materials Project"}, {"formula": "C", "share_of_atoms": 0.035}, {"formula": "Ga", "share_of_atoms": 0.035}, {"formula": "B6O", "space_group": "R-3m", "share_of_atoms": 0.015, "formation_energy_eV_per_atom": -0.763, "structure_is_from": "the Materials Project"}], "energy_above_that_mixture_meV_per_atom": 168}, "measured": ["Measured at 190 K: a = 7.463 Å, b = 7.900 Å, c = 10.539 Å, α = 87.93°, β = 77.52° and γ = 64.08° (Konietzny et al., Journal of the Chemical Society Dalton Transactions, 2001; COD 7010215). The relaxed volume is 10.4% smaller. In the measured cell, the relaxed fractional coordinates put the farthest atom 0.52 Å from its measured place.", "Measured: volume 9.39 Å³/atom (190 K, diffraction)."], "notes_on_the_results": {"notes": ["DFT reaches this structure both by itself and after a learned potential has taken the relaxation's first steps. No distortion of lower symmetry was looked for, except any that an order of spins or orbitals brings, so the crystal may be unstable against one.", "Its volume ends 10% smaller than in the measured structure from which it began. The calculation leaves out thermal and zero-point expansion.", "The strongest bonds, judged by their lengths, form separate GaH₂₀BC₆O groups, and the shortest contact between those is H–H at 2.19 Å. Between atoms other than H it is B–C at 3.60 Å.", "The formation energy is relative to α-Ga, H₂ molecules, α-rhombohedral B, graphite and O₂ molecules.", "No moments survive from a start with parallel spins.", "The band gap is indirect, from a point near k = (0.33, 0.16, 0) to Γ. At their nearest, the two edges' k-points lie 0.30 Å⁻¹ apart. The least direct gap lies at Γ. Here k is in the reciprocal axes of the conventional cell."]}, "run_times": {"relaxation_and_ground_state": ["The learned potential PET-MAD, first guess at the structure, which DFT may not use (58 atoms): 51 s on 4 vCPUs (AMD EPYC).", "r²SCAN+rVV10 single point, 2 runs (58 atoms, 18 k-points, spin-polarised): 12 to 13 s each on 16 vCPUs (AMD EPYC).", "r²SCAN+rVV10 relaxation, 6 runs (58 atoms): from 12 s (18 k-points, 3 steps) to 53 s (24 k-points, 14 steps) on 16 vCPUs (AMD EPYC), summing to 3.0 min.", "r²SCAN+rVV10 single point with band energies, 2 runs (58 atoms, 24 k-points): 9 s (bands at 22 k-points) and 36 s (bands at 87 k-points) on 16 vCPUs (AMD EPYC).", "Together these used 70 vCPU-minutes."]}}